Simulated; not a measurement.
{"formula": "PuOSe", "space_group": "P4/nmm", "property": "band gap", "method": {"name": "HSE06, without phonons or spin–orbit coupling", "program": "dft", "known_error": "We have no test on such magnets, and in our tests on four magnetic dioxides of actinides HSE06 missed the measured gap by 0.3 eV on average."}, "notes": ["HSE06 with spin–orbit coupling isn't set up here for magnets.", "Spin–orbit coupling, which is left out, splits a partly filled f shell, and may change this gap markedly.", "The remaining notes are on the crystal's structure and ground state.", "One compound that might be among its lowest competing phases, Pu₃O₃Se₂ (structure by analogy, space group Pnma, with 32 atoms in its primitive cell), went uncalculated, so the energy above the hull may be too low.", "A partly filled 5f shell has several states in r²SCAN, and a calculation can end in one that is up to 0.1 eV per atom above the lowest, with another gap and another ranking of the magnetic orders.", "r²SCAN puts the filled 5f levels of plutonium too high and the empty ones too low, so the real gap may be much wider than r²SCAN's.", "r²SCAN can choose the wrong magnetic order, or give one to a crystal that really has none."], "caution": "The crystal's structure or ground state is in some doubt; see the notes after the results.", "values": {"band_gap_eV": 0.37, "gap_type": "indirect", "valence_top_at": "Γ", "conduction_bottom_at": "A", "least_direct_gap_eV": 0.59, "least_direct_gap_at": "Γ", "band_gap_with_spin_orbit_eV": null}, "structure": {"origin_choice": 2, "cell": {"a": 3.895, "c": 6.953}, "sites": [["Pu", "2c", 0.25, 0.25, 0.1828], ["O", "2a", 0.75, 0.25, 0], ["Se", "2c", 0.25, 0.25, 0.6306]], "relaxed_in": "r²SCAN", "starting_structure": "a calculated one from the Alexandria database"}, "ground_state": {"method": "r²SCAN", "program": "dft", "energy_above_hull_meV_per_atom": 0, "band_gap_eV": 0.06, "band_gap_with_spin_orbit_eV": 0.0, "magnetic_order": "antiferromagnetic", "kind_of_order_is_decided_in_this_method": false}, "notes_on_the_results": {"notes": ["The remaining notes are on the crystal's structure and ground state.", "The ground state's moments on plutonium are the spins alone, without the orbital moments that spin–orbit coupling brings. The real moments on plutonium, and their order, may be quite different, or they may vanish.", "The magnetic order is undecided, since the lowest states are too close to rank with confidence.", "A distortion to a lower symmetry strains the crystal by up to 0.4% and shifts atoms by up to 0.04 Å, which is averaged out in the structure that is given."]}, "run_times": {"this_property": ["HSE06 single point with band energies, 3 runs (6 atoms, 64 k-points, spin-polarised): from 92 s to 6.9 min (both of those: bands at 3 k-points) on 16 vCPUs, summing to 11 min.", "PBEsol+U single point, 2 runs (6 atoms, 24 k-points, spin-polarised): 70 s to 1.8 min each on 4 vCPUs (Intel Xeon).", "PBEsol+U search for the lowest filling of the orbitals (6 atoms, 24 k-points, spin-polarised, light settings): 3.2 min on 4 vCPUs (Intel Xeon).", "Together these used 3.3 vCPU-hours."]}}